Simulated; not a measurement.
{"formula": "Nb5V3S20", "space_group": "Cm", "property": "magnetic ground state among collinear orders", "method": {"name": "r²SCAN+rVV10", "program": "dft", "known_error": "On metals of V to Ni other than oxides and halides in our tests, it told rightly whether a magnet has a net moment or is an antiferromagnet in 82 of 96, made strong magnets' net moments 14% too large on average, and gave moments to 13 of 22 that have no magnetic order. Its competing phases and elements may have used one too. Put on one zero, their energies agreed within 0.13 meV per atom in nine of ten, but about one magnetic run in fifty ended in another state."}, "notes": ["The moments are spins alone, and a site's is that within a sphere whose radius is about 0.4 of its atom's shortest bond.", "A label such as Nb1 counts that element's sites, in the structure's order.", "Plain r²SCAN's moments in the antiferromagnetic metals that we tested were about right where the measured ones are large, but 1 to 2 μB too high where those are about 2 μB or less. Plain r²SCAN also gives moments, small or large, to many metals that have no magnetic order."], "caution": "Some of these results are doubtful; see the notes after them.", "structure": {"cell": {"a": 17.664, "b": 6.732, "c": 10.134, "beta": 116.93}, "sites": [["Nb", "2a", 0.0008, 0, -0.0004], ["Nb", "2a", 0.133, 0, 0.5534], ["Nb", "2a", 0.5, 0, 0], ["Nb", "4b", 0.4159, 0.249, 0.2753], ["V", "2a", 0.6303, 0, 0.5452], ["V", "4b", 0.2916, 0.2672, 0.7397], ["S", "2a", 0.0193, 0, 0.2698], ["S", "2a", 0.217, 0, 0.8049], ["S", "2a", 0.297, 0, 0.1573], ["S", "2a", 0.352, 0, 0.3837], ["S", "2a", 0.3835, 0, 0.7322], ["S", "2a", 0.5209, 0, 0.2741], ["S", "2a", 0.7118, 0, 0.7988], ["S", "2a", 0.7975, 0, 0.1576], ["S", "2a", 0.853, 0, 0.3839], ["S", "2a", 0.888, 0, 0.7247], ["S", "4b", 0.0303, 0.2524, 0.548], ["S", "4b", 0.0642, 0.2506, 0.8924], ["S", "4b", 0.1191, 0.2504, 0.1189], ["S", "4b", 0.2067, 0.2534, 0.4821], ["S", "4b", 0.3967, 0.2508, 0.0041]], "relaxed_in": "r²SCAN+rVV10", "starting_structure": "a calculated one from the Materials Project"}, "values": {"magnetic_order": "antiferromagnetic", "kind_of_order_is_decided_in_this_method": true, "net_moment_μB_per_formula_unit": 0.0, "site_moments_μB": {"Nb1": [0.11, -0.11], "Nb3": [0.08, -0.08], "Nb4": [0.06, -0.06], "V1": [1.52, -1.52], "V2": [1.51, -1.51], "S7": [0.09, -0.09], "S10": [0.04, -0.04]}, "list_of_orders": [{"order": "the ground state's order (spins opposed in none of the V1–V2 pairs at 3.06 Å, all of the V2–V2 pairs at 3.63 Å, half of the V1–V2 pairs at 7.32 Å and half at 7.84 Å)", "energy_meV_per_magnetic_atom": -4.5}, {"order": "parallel spins", "energy_meV_per_magnetic_atom": 0}, {"order": "spins opposed in none of the V1–V2 pairs at 3.06 Å, none of the V2–V2 pairs at 3.63 Å, none of the V1–V2 pairs at 7.32 Å and all at 7.84 Å", "energy_meV_per_magnetic_atom": 0.1}, {"order": "spins opposed in all of the V1–V2 pairs at 3.06 Å, all of the V2–V2 pairs at 3.63 Å, half of the V1–V2 pairs at 7.32 Å and half at 7.84 Å", "energy_meV_per_magnetic_atom": 112}]}, "ground_state": {"method": "r²SCAN+rVV10", "program": "dft", "energy_above_hull_meV_per_atom": 0}, "notes_on_the_results": {"notes": ["By their coarse meshes of k-points, the list's energies can be several meV off.", "Spins are parallel out to 3.13 Å, and opposed in all of the V2–V2 pairs at 3.60 Å. The spins form (111) layers 2.2 to 2.5 Å apart, two up and two down.", "This is the lowest state found from 14 collinear starts. The list's distances and energies, per V, are from rougher runs with fewer k-points, on the structure relaxed from parallel spins. With the two compared states relaxed and with the full k-points, this state lies 5.1 meV per V below parallel spins. The list leaves out further states, from +0.9 up.", "The ground state's bands, in r²SCAN+rVV10, touch or overlap only slightly, and that functional can close a real gap."]}}